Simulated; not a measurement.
{"subject": "Diffusion of one Cr adatom on bare CoSi₂(111), ending in a Si–Co–Si trilayer", "series": ["Adatoms on bare CoSi₂(111), ending in a Si–Co–Si trilayer, in which the adatom changes", "Cr adatoms on bare faces of compounds and semiconductors, in which the substrate changes"], "substrate": "The cell has Co₂₇Si₅₄ and one adatom, in 11.26 × 11.26 Å at 120°, and is 23.1 Å high. The slab was cut from the bulk crystal, with 3 Si–Co–Si trilayers. The lowest is held at the bulk's places. Its lattice constants are r²SCAN+rVV10's. The clean slab was relaxed in each semilocal method, also from one random shake, which found nothing lower by over 0.02 eV.", "method": {"r²SCAN+rVV10": "Plane-wave PAW in the DFT code, with a cutoff of 510 eV (the middle of a smooth one), 3 × 3 k-points centred on Γ, Gaussian smearing of 0.15 eV extrapolated to zero, and a dipole correction. Spin is collinear, with a free moment. Each site and saddle is converged to 0.03 eV/Å on DFT's own forces, and each saddle's DFT curvature along its path is negative or nearly zero, unless a doubt says otherwise. Forces had an SCF tolerance of 1e-6 eV an atom, which is looser than the default. Each energy had the default, and the program's search for lower electronic states.", "rev-vdW-DF2": "Converged in the same way in the same cell, with a cutoff of 420 eV. Its points began at r²SCAN+rVV10's, and it had no search of its own for other sites or paths.", "RPBE": "Converged in the same way in the same cell, with a cutoff of 420 eV. Its points began at r²SCAN+rVV10's, and it had no search of its own for other sites or paths.", "search": "The learned potential PET-OMat-S v1.0.0, corrected to this case's 14 r²SCAN+rVV10 points, proposed the structures. From 7 unlike places it found 2 sites and traced 2 paths between sites. Exchange with the surface's atoms isn't covered. Every energy here is DFT's, but which sites a saddle joins, and the stability of each point in other directions, rest on that corrected potential.", "left_out": "The energies have no zero-point or thermal part, and no spin–orbit coupling. The cell is neutral, and the surface has no defects but those named."}, "known_errors": ["Against 87 measured barriers on flat faces, mostly of metals, r²SCAN+rVV10's median error is 26% (0.08 eV), more often too high than too low, which misses our mark of 20%. Between cases that share an adatom or a substrate and differ by over 0.1 eV, it has the right order in 169 of 186 pairs, with a mean error of 47% of the mean difference. The measurements have errors too, and those of different laboratories sometimes differ severalfold. Only 9 of them aren't on metals (Ge(001), Si(001), TiO2(110), graphene), and there the median error is 31% (0.09 eV), or 26% in PBEsol.", "Against 26 measured adsorption energies of metal atoms, nearly all on metals, r²SCAN+rVV10's median error is 26% (0.53 eV; always guessing the measured median gives 15%), and it binds too strongly in 21. That misses our mark of 10%.", "A harder search from other starts, begun on another potential, was made for 19 random cases of this sort (4 slower ones, on the less symmetric faces above all, had not ended, and may do worse). It changed 1 of 18 barriers by over 0.03 eV (+0.12 eV), and 3 more had a value in only one of the searches. Rearranged structures are only met by chance, and it met one over 0.1 eV below the usual search's lowest in 4 of those cases. In one its lowest site was 0.1 eV (3%) lower.", "Thicker or wider slabs of this sort weren't tried with an adatom."], "meanings": "An adsorption energy is from the clean slab and the free atom, and is negative where the atom binds. A barrier for hopping is the highest saddle on the lowest route that was found from the adatom's lowest site to a copy of it, less that site's energy. A structure counts as rearranged, and not as a site, if an atom of the slab has left its place, or if the adatom lies over 2 Å below where it would touch the slab from above (by covalent radii).", "energies_eV": {"barrier for hopping, in the easiest direction": {"r²SCAN+rVV10": 1.159, "rev-vdW-DF2": 1.284, "RPBE": 1.147}, "adsorption energy": {"r²SCAN+rVV10": -4.149, "rev-vdW-DF2": -4.158, "RPBE": -3.612}}, "agreement_between_methods": ["The barrier for hopping spans 0.137 eV among these 3 methods, or 11% of their mean size.", "The adsorption energy spans 0.546 eV among these 3 methods, or 14% of their mean size.", "They agree on the sign of each energy that more than one of them gives."], "rates_per_second": {"about": "At 25, 100, 250 and 400 °C, for crossing one copy of that saddle from the site that its barrier counts from, by transition-state theory with no tunnelling or recrossing. Every method takes r²SCAN+rVV10's prefactors, which treat the adatom alone, on a held slab, as a quantum harmonic oscillator. The prefactors haven't been checked against measurements, and an error of 0.1 eV in a barrier changes a rate 49-fold at 25 °C and 5.6-fold at 400 °C.", "hopping, in the easiest direction": {"prefactor": "9.1e12, 8.9e12, 8.8e12, 8.7e12 (from vibrations of 4.9, 6.0 and 6.0 THz at the site, and 3.7 and 5.4 THz across the saddle)", "r²SCAN+rVV10": "2.3e-7, 2.0e-3, 6.0e1, 1.8e4", "rev-vdW-DF2": "1.8e-9, 4.1e-5, 3.7e0, 2.1e3", "RPBE": "3.7e-7, 2.9e-3, 7.8e1, 2.2e4", "fastest_over_slowest": "2.1e2, 71, 21, 11"}}, "routes_in_r²SCAN+rVV10": {"barrier for hopping, in the easiest direction": "Routes of this height span the whole plane. On the corrected potential one of them has 2 moves, of 2.3 and 2.3 Å, and advances by (1.9, 3.2) Å."}, "sites_and_saddles_in_r²SCAN+rVV10": {"lowest site": {"nearest_neighbours_A": "3 Si at 2.46, 1 Si at 2.51, 3 Co at 2.64", "height_over_the_clean_slab's_outermost_atom_A": 0.96, "most_displaced_atom_of_the_slab": "Si, by 0.15 Å", "adatom's_Bader_charge_e": 0.76, "adatom's_Hirshfeld_moment_muB": 3.59, "cell's_moment_muB": 3.24, "change_in_the_work_function_eV": -0.36, "atoms_around_the_adatom_A": "Cr 0.00 0.00 0.00; Si 0.00 -2.30 -0.88; Si -1.99 1.15 -0.88; Si 1.99 1.15 -0.88; Si 0.00 0.00 -2.51; Co -1.84 -1.06 -1.56; Co 0.00 2.13 -1.56; Co 1.84 -1.06 -1.56"}, "saddle of the hop": {"energy_over_the_lowest_site_eV": 1.159, "nearest_neighbours_A": "1 Co at 2.43, 2 Si at 2.58", "height_over_the_clean_slab's_outermost_atom_A": 1.65, "most_displaced_atom_of_the_slab": "Si, by 0.05 Å", "adatom's_Bader_charge_e": 0.67, "adatom's_Hirshfeld_moment_muB": 4.32, "cell's_moment_muB": 3.63, "change_in_the_work_function_eV": -0.88, "adatom's_rough_share_of_the_motion_along_the_path": 0.95, "atoms_around_the_adatom_A": "Cr 0.00 0.00 0.00; Co -0.56 -0.33 -2.34; Si -0.58 1.89 -1.65; Si 1.35 -1.44 -1.65; Si -2.44 -1.41 -1.63; Si 1.32 0.76 -3.14; Co 1.33 2.92 -2.31; Co 3.19 -0.31 -2.31; Si -2.43 0.76 -3.14; Si -0.56 -2.49 -3.14; Si 3.22 1.86 -1.67"}, "other site 1": {"energy_over_the_lowest_site_eV": 1.114, "nearest_neighbours_A": "1 Co at 2.38", "height_over_the_clean_slab's_outermost_atom_A": 1.64, "most_displaced_atom_of_the_slab": "Co, by 0.07 Å", "adatom's_Bader_charge_e": 0.68, "adatom's_Hirshfeld_moment_muB": 4.28, "cell's_moment_muB": 3.62, "change_in_the_work_function_eV": -0.89, "atoms_around_the_adatom_A": "Cr 0.00 0.00 0.00; Co 0.00 0.00 -2.38; Si 1.89 -1.09 -1.62; Si 0.00 2.19 -1.62; Si -1.89 -1.09 -1.62; Si 1.88 1.09 -3.13; Si 0.00 -2.17 -3.13; Si -1.88 1.09 -3.13"}}, "clean_surface": {"work_function_eV": {"r²SCAN+rVV10": 5.36, "rev-vdW-DF2": 5.28, "RPBE": 5.04}}, "free_atom": {"moment_muB": {"r²SCAN+rVV10": 6.0, "rev-vdW-DF2": 6.0, "RPBE": 6.0}}, "notes_on_the_results": {"doubts": ["The methods give the adatom unlike spins at its lowest site, with 3.6 μB in r²SCAN+rVV10, 2.1 μB in rev-vdW-DF2 and 2.9 μB in RPBE."]}, "run_times": ["r²SCAN+rVV10 relaxation of a clean slab (81 atoms): 831 s on 16 vCPUs (AMD EPYC).", "search for sites and paths on the learned potential PET-OMat-S v1.0.0 (82 atoms): 51 s on 8 vCPUs (Intel Xeon).", "r²SCAN+rVV10 single points that steer the search in the DFT code, 4 runs (82 atoms): 15 to 19 s each on one H100.", "search for sites and paths on the learned potential PET-OMat-S v1.0.0, corrected to the DFT points so far, 2 runs (82 atoms): 112 to 200 s each on 8 vCPUs (AMD EPYC, Intel Xeon).", "r²SCAN+rVV10 points that settle a minimum, and its search for lower states, in the DFT code, 2 runs (82 atoms): 35 to 59 s each on one H100.", "r²SCAN+rVV10 points that settle a saddle, and its search for lower states, in the DFT code (82 atoms): 53 s on one H100.", "r²SCAN+rVV10 single point of a clean slab, with the search for lower states, in the DFT code (81 atoms): 349 s on 16 vCPUs (AMD EPYC).", "r²SCAN+rVV10 states of a free atom in the DFT code (1 atoms): 31 s on 8 vCPUs (AMD EPYC).", "r²SCAN+rVV10 single points for the adatom's vibrations in the DFT code, 2 runs (82 atoms): 34 to 35 s each on one H100.", "rev-vdW-DF2 relaxation of a clean slab, 2 runs (81 atoms): 42 to 301 s each on 16 vCPUs (AMD EPYC).", "rev-vdW-DF2 single point of a clean slab, with the search for lower states, in the DFT code (81 atoms): 312 s on 16 vCPUs (AMD EPYC).", "rev-vdW-DF2 states of a free atom in the DFT code (1 atoms): 19 s on 8 vCPUs (AMD EPYC).", "rev-vdW-DF2 points that settle a minimum, and its search for lower states, in the DFT code (82 atoms): 34 s on one H100.", "rev-vdW-DF2 points that settle a saddle, and its search for lower states, in the DFT code (82 atoms): 34 s on one H100.", "RPBE relaxation of a clean slab, 2 runs (81 atoms): 31 to 265 s each on 16 vCPUs (AMD EPYC, Intel Xeon).", "RPBE single point of a clean slab, with the search for lower states, in the DFT code (81 atoms): 216 s on 16 vCPUs (AMD EPYC).", "RPBE states of a free atom in the DFT code (1 atoms): 10 s on 8 vCPUs (AMD EPYC).", "RPBE points that settle a minimum, and its search for lower states, in the DFT code (82 atoms): 31 s on one H100.", "RPBE points that settle a saddle, and its search for lower states, in the DFT code (82 atoms): 33 s on one H100."]}